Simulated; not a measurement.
{"formula": "Pd2MnSn", "space_group": "Fm-3m", "property": "a structure, formation energy and energy above competing phases from up to four learned potentials", "method": {"name": "a look by learned potentials, starting from the crystal as relaxed in r²SCAN", "program": "UPET 0.3.1; MACE 0.3.16; ASE 3.30", "run_in": "the learned potential PET-OMATPES", "as_run": ["Learned potentials relaxed the crystal again, with its symmetry kept, so the structure and all values here come from their relaxations and not from DFT's. They give no moments and no gap. This is PET-OMATPES's structure."], "in_general": "Up to four learned potentials, and not DFT, relax the crystal, its elements and its likeliest competing phases: PET-MAD 1.6 and PET-OMATPES, which learned r²SCAN, and PET-OMat and MACE-MPA-0, which learned PBE. The first that suits it gives the values. None has dispersion or tells magnetic orders apart. For nine in ten dense, nonmagnetic crystals, volume was within 1% of r²SCAN's, and energy above competing phases within 25 meV per atom. ASE relaxes each structure, and our own scripts compare their energies. A gas is taken as a solid, with a fixed correction to r²SCAN's gas in the potentials that learned that functional.", "caveats": ["In our tests against r²SCAN, PET-OMATPES's formation energies were typically 0.05 eV too low for each Mn (with a scatter of 0.07)."]}, "notes": ["potential | learned from | space group | volume (Å³ per atom) | formation energy (eV per atom) | height above the lowest mixture (meV per atom)", "In our tests against r²SCAN, PET-OMATPES's formation energies were typically 0.05 eV too low for each Mn (with a scatter of 0.07).", "Fixed settings of the potentials' relaxations of a crystal and its competing phases, unless a run says otherwise: BFGS moves the atoms and the cell together, in steps of up to 0.15 Å, until the forces are under 0.003 eV/Å or ten energies in a row lie within 0.04 meV per atom. It stops after 300 steps, or fewer in a cell of over 20 atoms, and has then settled only if its energy moved by under 2 meV per atom in the last fifth of those steps."], "caution": "Some of these results are doubtful; see the notes after them.", "values": {"volume_in_a_learned_potential_at_its_own_relaxed_structure_in_Å³_per_atom": 16.33, "formation_energy_in_a_learned_potential_at_its_own_relaxed_structures_in_eV_per_atom": -0.572, "energy_above_competing_phases_in_a_learned_potential_at_its_own_relaxed_structures_in_meV_per_atom": -20}, "structure": {"cell": {"a": 6.39}, "sites": [["Pd", "8c", 0.25, 0.25, 0.25], ["Mn", "4a", 0, 0, 0], ["Sn", "4b", 0.5, 0.5, 0.5]], "relaxed_in": "r²SCAN", "starting_structure": "a measured one from the Crystallography Open Database"}, "notes_on_the_results": {"notes": ["Learned potentials relaxed the crystal again, with its symmetry kept, so the structure and all values here come from their relaxations and not from DFT's. They give no moments and no gap. This is PET-OMATPES's structure.", "Relaxed Pd₂MnSn: space group Fm-3m, 4 atoms in the primitive cell, 16.33 Å³ per atom, 9.82 g/cm³", "{\"group\": \"Fm-3m\", \"cell\": {\"a\": 6.394}, \"sites\": [[\"Pd\", \"8c\", 0.25, 0.25, 0.25], [\"Mn\", \"4a\", 0, 0, 0], [\"Sn\", \"4b\", 0.5, 0.5, 0.5]]}", "Neighbours: Pd has 4 Mn at 2.77 Å, 4 Sn at 2.77 Å and 6 Pd at 3.20 Å. Mn has 8 Pd at 2.77 Å and 6 Sn at 3.20 Å. Sn has 8 Pd at 2.77 Å and 6 Mn at 3.20 Å.", "PET-OMATPES | r²SCAN | Fm-3m | 16.33 | −0.572 | −20", "PET-OMat | PBE | Fm-3m | 16.56 | −0.408 | −15", "MACE-MPA-0 | PBE | Fm-3m | 16.52 | −0.413 | −14", "Each potential's energies are on its own scale. It relaxed the elements too, and the listed phases that were likeliest to compete: 9 compounds of other formulas. In PET-OMATPES the energy above these competing phases is −20 meV per atom, which is the height above the mixture.", "PET-MAD is left out, since it learned from calculations without spin. Given the above, the following numbers count as no result, and can be far off. PET-MAD gave a volume of 15.35 Å³ per atom, a formation energy of 0.134 eV per atom and a height of 475 meV per atom above the lowest mixture.", "In PET-OMATPES, the lowest mixture is 83% Mn₃Pd₅Sn₂ (from the Materials Project, space group R-3m) and 17% PdSn (from the Materials Project, space group Pnma), by atoms. In PET-OMat and MACE-MPA-0, it is 50% Mn₃Pd₅Sn₂ (from the Materials Project, space group R-3m), 40% Pd₅Sn₃ (structure by analogy, space group C2/c) and 10% elemental Mn (space group I-43m), by atoms. In PET-MAD, it is 67% Pd₅Sn₃ (structure by analogy, space group C2/c), 25% elemental Mn (space group I-43m) and 8% elemental Pd (space group Fm-3m), by atoms.", "Relaxing the crystal took 2 steps in PET-OMATPES (from PET-OMat's result), 2 steps in PET-OMat and 2 steps in MACE-MPA-0."]}, "run_times": {"this_calculation": ["The learned potentials MACE-MPA-0, PET-MAD, PET-OMat and PET-OMATPES, relaxation in each, 15 runs: from 17 s (4 atoms) to 55 s (32 atoms) on 4 vCPUs, summing to 6.9 min."]}}